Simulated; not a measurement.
{"formula": "EuAl3(BO3)4", "space_group": "C2", "property": "band gap", "method": {"name": "HSE06, without phonons or spin–orbit coupling", "program": "dft", "known_error": "We have no test on trivalent europium, whose empty 4f level may set the gap, and in our tests on three chalcogenides of divalent europium, whose gaps start from 4f levels, HSE06 was 1 to 1.5 eV narrower than the measured gap."}, "notes": ["The least direct gap is taken within one spin.", "HSE06's band edges were sought on its k-mesh, at points where the ground state's bands lie at or near their edges, and where its own levels pointed to a narrower gap. So a place that symmetry doesn't fix is usually taken from those bands, and is only rough.", "HSE06 with spin–orbit coupling isn't set up here for magnets.", "Spin–orbit coupling, which is left out, splits a partly filled f shell, and may change this gap markedly.", "Coordinates of k are in the reciprocal axes of the conventional cell.", "The remaining notes are on the crystal's structure and ground state.", "r²SCAN puts Eu's filled 4f levels too high, which narrows the gap of a compound of divalent Eu or closes it, and its volume can be 5% too small. It also binds trivalent Eu too weakly, by about 0.6 eV for each Eu atom beyond its usual error, in our test against measurement.", "r²SCAN can choose the wrong magnetic order, or give one to a crystal that really has none."], "caution": "The crystal's structure or ground state is in some doubt; see the notes after the results.", "values": {"band_gap_eV": 2.93, "gap_type": "indirect", "valence_top_at": "zone-boundary point k = (0, 1, 0)", "conduction_bottom_at": "near k = (0.5, 0, −0.25)", "least_direct_gap_eV": 2.98, "least_direct_gap_at": "Γ", "band_gap_with_spin_orbit_eV": null}, "structure": {"cell": {"a": 7.308, "b": 9.226, "c": 5.925, "beta": 114.28}, "sites": [["Eu", "2a", 0, 0, 0], ["Al", "2a", 0, 0.5759, 0], ["Al", "4c", 0.2191, 0.2378, 0.5493], ["B", "2b", 0, 0.519, 0.5], ["B", "2b", 0, 0.9587, 0.5], ["B", "4c", 0.2175, 0.2945, 0.0569], ["O", "2b", 0, 0.1084, 0.5], ["O", "2b", 0, 0.3689, 0.5], ["O", "4c", 0.074, 0.5931, 0.3518], ["O", "4c", 0.1031, 0.8898, 0.3863], ["O", "4c", 0.1703, 0.2135, 0.2174], ["O", "4c", 0.1985, 0.442, 0.0362], ["O", "4c", 0.2, 0.728, 0.0897]], "relaxed_in": "r²SCAN", "starting_structure": "a calculated one from the Materials Project"}, "ground_state": {"method": "r²SCAN", "program": "dft", "energy_above_hull_meV_per_atom": 0, "band_gap_eV": 0.38, "magnetic_order": "ferromagnetic", "kind_of_order_is_decided_in_this_method": false}, "notes_on_the_results": {"notes": ["Both edges belong to the majority spin.", "The remaining notes are on the crystal's structure and ground state.", "The crystal's relaxation began in space group R32 with 20 atoms in the primitive cell, and didn't keep that symmetry.", "Its Eu has a moment of about 6 μB, which marks it as trivalent, or nearly so. The real trivalent ion has no moment in its ground state, since its orbital moment, which is left out here, cancels its spin. r²SCAN also puts its one empty majority-spin 4f level at or just above the Fermi level, which closes any real gap or makes it far too narrow.", "The magnetic order is undecided, since the lowest states are too close to rank with confidence."]}, "run_times": {"this_property": ["HSE06 single point with band energies (20 atoms, 36 k-points, bands at 7 k-points, spin-polarised): 62 s on 16 vCPUs (AMD EPYC)."]}}